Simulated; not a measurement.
{"formula": "Ag2PtO4", "space_group": "C2/m", "property": "relaxed structure and formation energy", "method": {"name": "r²SCAN", "program": "our DFT code", "known_error": "On oxides and halides in our tests, it missed measured formation enthalpies by 0.07 eV per atom and volumes by 1% on average. Its competing phases and elements may have used any of our builds. Put on one zero, their energies agreed within 0.13 meV per atom in nine of ten, but about one magnetic run in fifty ended in another state."}, "notes": ["A learned potential took the relaxation's first steps, and DFT finished it. No distortion of lower symmetry was looked for, except any that an order of spins or orbitals brings, so the crystal may be unstable against one.", "The values with spin–orbit coupling rest on a further run, with no atom moved and the spins started along c. All the others leave it out. In our tests on six compounds, our DFT code and VASP differed by 0.01 eV per atom on average in the coupling's effect on the formation energy.", "The hull is built from a list of measured and predicted phases of these elements, in the same method. Most of those were relaxed by a learned potential and then loosely by DFT, which in a few left the potential's cell as it was.", "In our tests the cohesive energies of 22 transition metals missed by 0.4 eV per atom on average, and a compound carries its elements' errors in proportion.", "A label such as O1 counts that element's sites, in the structure's order.", "The formation energy is relative to fcc Ag, fcc Pt and O₂ molecules.", "Our list of phases has no other structure of this formula, so none was compared.", "Without a U, r²SCAN can turn an insulating oxide or halide with moments into a metal.", "The magnetic orders were compared without spin–orbit coupling, which is strong on Pt, and can change which is lowest.", "r²SCAN can give a metal moments that are too large, or that the real one lacks, and can choose the wrong order."], "caution": "Some of these results are doubtful; see the notes after them.", "values": {"formation_energy_eV_per_atom": -0.279, "energy_above_hull_meV_per_atom": 96, "cohesive_energy_eV_per_atom": 3.53, "band_gap_eV": 0.0, "states_at_fermi_level_per_eV_per_atom": 0.19, "unenhanced_sommerfeld_coefficient_mJ_per_K2_per_mol_of_atoms": 0.45, "density_g_per_cm3": 8.74, "volume_Å3_per_atom": 12.89, "magnetic_order": "ferromagnetic", "kind_of_order_is_decided_in_this_method": false, "net_moment_μB_per_formula_unit": 2.0, "formation_energy_with_spin_orbit_eV_per_atom": -0.293, "band_gap_with_spin_orbit_eV": 0.0, "states_at_fermi_level_with_spin_orbit_per_eV_per_atom": 0.25, "dimensions_of_bonding": 3, "is_polar": false, "nearest_neighbours_Å": {"Pt–O": 1.91, "Ag–O": 2.17}, "neighbours": {"Ag": "4 O (1 at 2.17, 2 at 2.25 and 1 at 2.33 Å) and 3 Ag (1 at 2.84 and 2 at 3.08 Å) [AgO₄, with angles of 79, 86, 122 and 134°]", "Pt": "6 O (2 at 1.91 and 4 at 2.01 Å) [PtO₆ octahedron, angles 80 to 100°]", "O1": "1 Pt at 1.91 Å and 3 Ag (2 at 2.25 and 1 at 2.33 Å)", "O2": "2 Pt at 2.01 Å and 1 Ag at 2.17 Å"}, "shortest_distances_of_other_pairs_Å": {"Pt–Pt": 3.08, "Ag–Pt": 3.51}, "lowest_mixture_of_other_formulas": [{"formula": "AgPtO3", "space_group": "Cmmm", "share_of_atoms": 0.714, "formation_energy_eV_per_atom": -0.463, "structure_is_from": "our own calculations"}, {"formula": "AgO", "space_group": "P2_1/c", "share_of_atoms": 0.286, "formation_energy_eV_per_atom": -0.156, "structure_is_from": "the Materials Project"}], "energy_above_that_mixture_meV_per_atom": 96}, "structure": {"cell": {"a": 10.785, "b": 3.082, "c": 6.018, "beta": 115.51}, "sites": [["Ag", "4i", 0.3545, 0, 0.3772], ["Pt", "2a", 0, 0, 0], ["O", "4i", 0.1302, 0, 0.3386], ["O", "4i", 0.3981, 0, 0.0575]], "relaxed_in": "r²SCAN", "before_relaxation": {"source": "a calculated one from the Alexandria database", "space_group": "C2/m", "cell": {"a": 11.2, "b": 3.143, "c": 6.03, "beta": 115.09}, "sites": [["Ag", "4i", 0.3561, 0, 0.388], ["Pt", "2a", 0, 0, 0], ["O", "4i", 0.1361, 0, 0.3341], ["O", "4i", 0.4098, 0, 0.0804]]}}, "notes_on_the_results": {"notes": ["The states at the Fermi level are averaged over about 0.1 eV. Its bands overlap so little that this average may be what gives it most of them, so they and the Sommerfeld coefficient are only rough.", "Through its 4 O, Ag shares edges with 2 Ag, and corners with 2 Ag (Ag–O–Ag 86°) and 5 Pt. Through its 6 O, Pt shares edges with 2 Pt, and corners with 10 Ag.", "The magnetic order is undecided, since the lowest states are too close to rank with confidence.", "It has no gap, as the valence and conduction bands overlap, by at least 0.15 eV.", "With spin–orbit coupling it has no gap, as the valence and conduction bands, of both spins together, overlap by at least 0.15 eV. Without it there is none, as they overlap by at least 0.15 eV. The two overlaps come from different k-points, so a change in them needn't all be the coupling's."]}, "run_times": {"relaxation_and_ground_state": ["The learned potential PET-MAD, first guess at the structure, which DFT may not use (7 atoms): 13 s on 4 vCPUs (AMD EPYC).", "Our DFT code, r²SCAN single point, 11 runs: from 8 s (7 atoms, 200 k-points, light settings) to 19 s (7 atoms, 200 k-points, spin-polarised, light settings) on 4 vCPUs, summing to 2.2 min.", "Our DFT code, r²SCAN single point, 14 runs (spin-polarised): from 7 s (14 atoms, 120 k-points, light settings) to 64 s (28 atoms, 288 k-points) on 16 vCPUs, summing to 3.7 min.", "Our DFT code, r²SCAN relaxation, 4 runs (spin-polarised): from 18 s (7 atoms, 432 k-points, 8 steps) to 68 s (14 atoms, 240 k-points, 8 steps) on 16 vCPUs, summing to 2.7 min.", "Our DFT code, r²SCAN single point with band energies, 7 runs (7 atoms, 1,152 k-points, spin-polarised): from 16 s (bands at 27 k-points) to 25 s (bands at 56 k-points) on 16 vCPUs, summing to 2.3 min.", "Our DFT code, r²SCAN single point with density of states (7 atoms, 225 k-points, 1,800-point k-mesh for the density of states, spin-polarised): 12 s on 16 vCPUs (AMD EPYC).", "Our DFT code, r²SCAN+SOC single point with density of states (7 atoms, 225 k-points, 1,800-point k-mesh for the density of states): 30 s on 16 vCPUs (AMD EPYC).", "Our DFT code, r²SCAN+SOC single point with band energies (7 atoms, 225 k-points, bands at 21 k-points): 13 s on 16 vCPUs (Intel Xeon).", "Together these used 2.7 vCPU-hours."]}}